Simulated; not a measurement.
{"formula": "NbBr5", "space_group": "P-1", "property": "relaxed structure and ground state", "method": {"name": "vdW-DF2", "program": "VASP 6.6.1", "in_general": "The crystal is relaxed with density functional theory in VASP, a plane-wave PAW code, using vdW-DF2, a nonlocal van der Waals functional, with spin. DFT starts from a learned potential's guess (PET-MAD or PET-OMat) where that lies near the starting structure, and from the starting structure too where the guess goes far. A few collinear magnetic orders are tried wherever a moment survives, and the relaxation keeps the starting symmetry unless such an order lowers it. All this is at 0 K, for perfectly ordered crystals, without zero-point energy, spin–orbit coupling or a Hubbard U. VASP gives the energies, forces and stresses, and our own optimiser moves the atoms and the cell, with the stress corrected for the finite cutoff."}, "values": {"volume_Å3_per_atom": 34.09, "density_g_per_cm3": 4.0, "formation_energy_eV_per_atom": -0.943, "band_gap_eV": 1.38, "least_direct_gap_eV": 1.44, "magnetic_order": "none"}, "structure": {"cell": {"a": 6.706, "b": 7.316, "c": 9.986, "alpha": 108.64, "beta": 90.9, "gamma": 116.26}, "sites": [["Nb", "2i", 0.1072, 0.2231, 0.2237], ["Br", "2i", 0.0773, 0.8152, 0.5657], ["Br", "2i", 0.122, 0.6175, 0.8518], ["Br", "2i", 0.2474, 0.1867, 0.9553], ["Br", "2i", 0.308, 0.0077, 0.2491], ["Br", "2i", 0.4527, 0.5829, 0.3328]], "relaxed_in": "vdW-DF2", "starting_structure": "a measured one from the Crystallography Open Database", "before_relaxation": {"space_group": "P-1", "cell": {"a": 6.461, "b": 7.031, "c": 9.584, "alpha": 108.84, "beta": 90.89, "gamma": 116.16}, "sites": [["Nb", "2i", 0.1066, 0.2225, 0.2237], ["Br", "2i", 0.0778, 0.815, 0.5637], ["Br", "2i", 0.1233, 0.6183, 0.8526], ["Br", "2i", 0.2479, 0.1873, 0.9552], ["Br", "2i", 0.3074, 0.0057, 0.2482], ["Br", "2i", 0.4542, 0.5844, 0.3336]]}}, "measured": ["Measured at 215 K: a = 6.461 Å, b = 7.031 Å, c = 9.584 Å, α = 108.84°, β = 90.89° and γ = 116.16° (Tragl and Meyer, Zeitschrift für Kristallographie - New Crystal Structures 222, 161, 2007; COD 8102968). The relaxed volume is 12.6% larger. In the measured cell, the relaxed fractional coordinates put every atom within 0.02 Å of its measured place."], "notes_on_the_results": {"notes": ["Relaxed NbBr₅: space group P-1, 12 atoms in the primitive cell, 34.09 Å³ per atom, 4.00 g/cm³", "Neighbours: Nb has 6 Br at 2.48 to 2.83 Å [NbBr₆ octahedron, uneven bonds, angles 79 to 102°]. Br1 has 1 Nb at 2.49 Å. Br2 has 1 Nb at 2.53 Å. Br3 has 2 Nb at 2.82 and 2.83 Å (101° apart). Br4 has 1 Nb at 2.55 Å. Br5 has 1 Nb at 2.48 Å.", "The strongest bonds, judged by their lengths, form separate Nb₂Br₁₀ groups, and the shortest contact between those is Br–Br at 3.85 Å.", "DFT ends in this structure both from the starting structure and from a learned potential's guess.", "Formation energy: −0.943 eV per atom, from bcc Nb (space group Im-3m) and solid Br₂ (space group Cmce).", "Magnetism: no moments survive from a start with parallel spins.", "Band gap (vdW-DF2): 1.38 eV, indirect, from a point near k = (0.17, −0.17, 0.04) to a point near k = (0.29, 0.2, −0.35). The least direct gap is 1.44 eV, at a point near k = (0.17, −0.17, 0.04). Here k is in the reciprocal axes of the conventional cell."]}, "run_times": {"this_calculation": ["VASP, vdW-DF2 single point, 2 runs (12 atoms, spin-polarised, light settings): 79 s (18 k-points) and 1.9 min (12 k-points) on 16 vCPUs (Intel Xeon).", "The learned potential PET-OMat, finite-difference Hessian to precondition DFT's relaxation, 3 runs (12 atoms): 9 to 10 s each on 4 vCPUs (Intel Xeon), summing to 28 s.", "VASP, vdW-DF2 relaxation, 3 runs (12 atoms): from 6.4 min (12 k-points, 5 steps) to 8.7 min (60 k-points, 3 steps) on 16 vCPUs, summing to 22 min.", "VASP, vdW-DF2 single point with band energies (12 atoms, 24 k-points, bands at 160 k-points): 8.2 min on 16 vCPUs (Intel Xeon).", "Together these used 9.0 vCPU-hours."]}}